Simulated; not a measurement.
{"kind": "a ferroelectric domain wall in a random alloy", "material": "Al₀.₉₂₆Mg₀.₀₃₇Zr₀.₀₃₇N", "phase": "wurtzite (P6₃mc), whose non-polar parent has flat hexagonal layers. That phase is assumed, and needn't be the stable one, nor switch in practice", "condition": "on its own relaxed lattice", "wall": "180° wall on (10-10), the zigzag inversion boundary IDB*", "method": "Plane-wave PAW DFT at 0 K, with no applied field and no zero-point energy, in the DFT code, whose builds are named with the runs below. The main method is r²SCAN+rVV10, on whose forces the structures were relaxed. The periodic cell has 216 sites and two walls, and is 24 Å long. It holds one random arrangement (number 1), with the guests spread evenly over the planes, and its lattice is the single domain's, relaxed in the host's shape. The wall's energy is the mean of four walls, from two cells in which the domains have changed places, so that the alloy's local preference for either domain cancels. One wall was then put at four places, 2.7 Å apart, which climbing elastic bands join, with the wall held flat, so that all the rows of atoms in one plane reverse together. A wall that moves row by row meets lower barriers. The learned potential PET-MAD proposed starts and steps. It relaxed 6 shaken copies of each single domain, 11 of each place of the wall and several starting paths for each band, and DFT tried the lowest. A copy of a single domain in which a row had reversed wasn't counted, though in a rich alloy one can be lower. The values in r²SCAN, PBEsol, LDA and HSE06 are single points on the main method's structures, stretched as each one's lattice of the pure host is, which tend to agree better than separate relaxations would. In a rich alloy the pure host's stretch leaves the other methods under stress. The DFT code's energies are on a shifted 2×2×1 k-mesh, at a cutoff of 540 eV (510 in HSE06). Its search for lower electronic states was on for each of those points, which were closed shells, without spin.", "numerical_checks": "One arrangement in a small cell is only a sample. Along one series of AlScN the wall's energy strayed from a smooth trend by up to about 20%. Barriers hold only for the cell that is named, since in AlN eight lone defects' effects on one changed by 100% of their mean size, on average, in a cell of twice the area.", "series": ["The 180° wall on (10-10), the zigzag inversion boundary IDB*, in AlN alloyed with Mg and Zr in the ratio 1:1, in arrangement 1, changing the share of its Al that is replaced", "The 180° wall on (10-10), the zigzag inversion boundary IDB*, in AlN with about 8% of its Al replaced, in arrangement 1, changing the guests"], "lab_check": "No measured barrier or binding energy was found, nor any directly measured wall energy, so those are unchecked. The main method met five of six marks on walls' structure and gap, which were set beforehand. At GaN's (10-10) wall one domain's Ga layers lie 7.5 pm along c from the other's N layers, against a measured 8 ± 1 (7% less), and the wall expands by 4.7 pm, against 0 ± 4, which is the miss (1.7% of the planes' spacing; Labat et al., doi:10.1021/acsnano.5b03857). That plane is lower than (11-20), as is seen. The gap there is unchanged within 0.4%, where luminescence suggests a fall of 0.55% (arXiv:1607.04036). That met its mark only barely, so small changes of a gap shouldn't be trusted. In GaN with 31% Sc, the steps between facing columns are 2% larger for the metals, and 15% smaller for N, than those imaged in a film that its authors modelled at that share (arXiv:2312.08645).", "wall_energy_mJ_per_m2": {"r²SCAN+rVV10": 229, "r²SCAN": 218, "PBEsol": 223, "LDA": 235, "HSE06": 219}, "mean_barrier_of_the_three_steps_in_both_directions_mJ_per_m2": {"r²SCAN+rVV10": 479, "r²SCAN": 478, "PBEsol": 439, "LDA": 462, "HSE06": 472}, "agreement": "The methods agree on the sign of the wall's energy, and span 7% of the largest value. The methods agree on the sign of the mean barrier to one step of the wall, and span 8% of the largest value.", "frame": "The wall lies in the xy plane, with the domain A above it and B below, and a step moves it upwards, so that B grows. From the non-polar parent, A's cations are shifted against its anions towards +x, and B's towards −x, and at a 90° wall both towards +z as well. A row is a line of atoms along x.", "steps": [{"band": 1, "cations_in_the_rows_that_reverse": {"Al": 12}, "barrier_upwards_and_downwards_eV": {"r²SCAN+rVV10": [2.974, 3.093], "r²SCAN": [2.973, 3.092], "PBEsol": [2.737, 2.866], "LDA": [2.845, 2.971], "HSE06": [2.933, 3.065]}}, {"band": 2, "cations_in_the_rows_that_reverse": {"Al": 11, "Zr": 1}, "barrier_upwards_and_downwards_eV": {"r²SCAN+rVV10": [2.757, 2.714], "r²SCAN": [2.756, 2.706], "PBEsol": [2.519, 2.478], "LDA": [2.619, 2.584], "HSE06": [2.703, 2.659]}}, {"band": 3, "cations_in_the_rows_that_reverse": {"Al": 11, "Mg": 1}, "barrier_upwards_and_downwards_eV": {"r²SCAN+rVV10": [2.619, 2.686], "r²SCAN": [2.617, 2.687], "PBEsol": [2.424, 2.492], "LDA": [2.499, 2.563], "HSE06": [2.586, 2.65]}}], "in_r²SCAN+rVV10": {"lattice_Å": {"a": 3.133, "c": 4.995}, "shift_between_the_domains_as_a_share_of_the_pure_host's": 0.994, "wall's_area_in_the_cell_Å2": 93.9, "pure_host's_wall_energy_mJ_per_m2": 257, "bonds_and_charges": {"about": "An ion's neighbours are the counter-ions within 1.27 times the mean of its three shortest bonds.", "in_a_single_domain": {"Al": {"ions_by_number_of_neighbours": {"4": 100}, "shortest_mean_longest_bond_Å": [1.829, 1.894, 1.974], "least_and_most_Bader_charge": [2.5, 2.5]}, "N": {"least_and_most_Bader_charge": [-2.5, -2.19]}, "Mg": {"ions_by_number_of_neighbours": {"4": 4}, "shortest_mean_longest_bond_Å": [1.998, 2.036, 2.066], "least_and_most_Bader_charge": [1.69, 1.69]}, "Zr": {"ions_by_number_of_neighbours": {"4": 4}, "shortest_mean_longest_bond_Å": [1.989, 2.047, 2.086], "least_and_most_Bader_charge": [2.29, 2.3]}}, "within_2.9_Å_of_the_walls": {"Al": {"ions_by_number_of_neighbours": {"4": 45}, "shortest_mean_longest_bond_Å": [1.814, 1.889, 2.02], "least_and_most_Bader_charge": [2.49, 2.51]}, "N": {"least_and_most_Bader_charge": [-2.51, -2.26]}, "Mg": {"ions_by_number_of_neighbours": {"4": 1}, "shortest_mean_longest_bond_Å": [2.014, 2.043, 2.113], "least_and_most_Bader_charge": [1.69, 1.69]}, "Zr": {"ions_by_number_of_neighbours": {"4": 2}, "shortest_mean_longest_bond_Å": [2.025, 2.047, 2.114], "least_and_most_Bader_charge": [2.31, 2.31]}}}}, "gap_on_the_k-mesh,_which_misses_Γ,_in_a_single_domain_and_with_the_walls_eV": {"r²SCAN+rVV10": [4.33, 3.98], "HSE06": [5.22, 4.86]}, "structure_in_r²SCAN+rVV10": {"about": "The atoms within 2.9 Å of the plane where the domains were joined, in Å.", "cell": [[9.99, 0.0, 0.0], [0.0, 9.399, 0.0], [0.045, 1.553, 24.477]], "atoms": ["Al -0.375 6.253 -1.824", "N 2.736 6.257 -1.836", "Al -0.383 0.002 -1.817", "N 2.729 -0.008 -1.751", "Al -0.377 3.153 -1.814", "N 2.741 3.160 -1.803", "Al 4.647 6.256 -1.814", "N 7.735 6.263 -1.824", "Al 4.652 0.009 -1.783", "N 7.734 0.002 -1.818", "Al 4.642 3.142 -1.799", "N 7.726 3.144 -1.840", "Al 2.113 7.790 -0.992", "N 0.198 7.830 -0.964", "Al 2.115 1.603 -0.997", "N 0.198 1.576 -0.963", "Al 2.157 4.714 -0.939", "N 0.230 4.703 -0.937", "Al 7.164 7.830 -0.967", "N 5.235 7.827 -0.924", "Al 7.154 1.574 -0.980", "N 5.225 1.584 -0.911", "Al 7.129 4.704 -0.972", "N 5.205 4.696 -0.917", "Al 0.250 7.787 0.918", "N 2.191 7.690 0.883", "Al 0.258 1.615 0.915", "N 2.197 1.710 0.878", "Al 0.326 4.704 0.950", "N 2.251 4.702 0.947", "Al 5.400 7.802 0.945", "N 7.316 7.832 0.933", "Al 5.404 1.603 0.947", "N 7.320 1.584 0.907", "Al 5.342 4.702 0.950", "N 7.260 4.693 0.902", "Zr 2.779 9.400 1.796", "N -0.172 9.404 1.820", "Al 2.857 3.189 1.819", "N -0.260 3.152 1.829", "Al 2.857 6.213 1.822", "N -0.260 6.250 1.833", "Al 7.863 9.417 1.808", "N 4.845 9.404 1.807", "Al 7.840 3.160 1.799", "N 4.751 3.131 1.826", "Al 7.834 6.232 1.810", "N 4.740 6.271 1.811"]}, "run_times": ["r²SCAN+rVV10 relaxation of the unit cell, with starts or steps proposed by the learned potential PET-MAD, and its Berry phases (4 atoms): 26 s on 8 vCPUs (AMD EPYC).", "r²SCAN+rVV10 relaxations and elastic bands of a clean wall in the DFT code, with starts or steps proposed by the learned potential PET-MAD (36 atoms): 259 s on 8 vCPUs (AMD EPYC).", "r²SCAN+rVV10 single points, with a search for lower electronic states (36 atoms): 39 s on 8 vCPUs (AMD EPYC).", "r²SCAN+rVV10 relaxations of the alloy's two single domains, in the DFT code, with starts or steps proposed by the learned potential PET-MAD (216 atoms): 286 s on 16 vCPUs (AMD EPYC).", "r²SCAN+rVV10 relaxations of the alloy with the wall at one place, in the DFT code, with starts or steps proposed by the learned potential PET-MAD, 5 runs (216 atoms): 204 to 275 s each on 16 vCPUs (AMD EPYC, Intel Xeon).", "r²SCAN+rVV10 elastic bands of one step of the wall, in the DFT code, with starts or steps proposed by the learned potential PET-MAD, 3 runs (216 atoms): 1,046 to 1,969 s each on 16 vCPUs (AMD EPYC).", "r²SCAN+rVV10 single points, with a search for lower electronic states (216 atoms): 1,031 s on 16 vCPUs (AMD EPYC).", "r²SCAN relaxation of the unit cell, with starts or steps proposed by the learned potential PET-MAD, and its Berry phases (4 atoms): 22 s on 8 vCPUs (AMD EPYC).", "r²SCAN single points, with a search for lower electronic states (216 atoms): 1,331 s on 16 vCPUs (AMD EPYC).", "PBEsol relaxation of the unit cell, with starts or steps proposed by the learned potential PET-MAD, and its Berry phases (4 atoms): 20 s on 8 vCPUs (AMD EPYC).", "PBEsol single points, with a search for lower electronic states (216 atoms): 336 s on 16 vCPUs (AMD EPYC).", "LDA relaxation of the unit cell, with starts or steps proposed by the learned potential PET-MAD, and its Berry phases (4 atoms): 17 s on 8 vCPUs (AMD EPYC).", "LDA single points, with a search for lower electronic states (216 atoms): 260 s on 16 vCPUs (AMD EPYC).", "HSE06 relaxation of the unit cell, with starts or steps proposed by the learned potential PET-MAD (4 atoms): 19 s on 8 vCPUs (AMD EPYC).", "HSE06 single points, with a search for lower electronic states (216 atoms): 122 s on one H200."]}